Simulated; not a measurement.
{"formula": "CaMgSi", "space_group": "P4/nmm", "property": "effective masses", "method": {"name": "r²SCAN without spin–orbit coupling or phonons, as the bare bands' conductivity masses, averaged over each edge's carriers at 300 K", "program": "The DFT code and BoltzTraP2 26.3.1"}, "notes": ["A carrier's mass is the harmonic mean over directions.", "The distance to the next band is the least at one k-point, among the states within 0.1 eV of the edge."], "caution": "Some of these results are doubtful; see the notes after them.", "structure": {"origin_choice": 2, "cell": {"a": 4.381, "c": 7.282}, "sites": [["Ca", "2c", 0.25, 0.25, 0.3455], ["Mg", "2a", 0.75, 0.25, 0], ["Si", "2c", 0.25, 0.25, 0.7692]], "relaxed_in": "r²SCAN", "starting_structure": "a calculated one from the Alexandria database"}, "values": {"electron_mass_mₑ": 0.32, "electron_masses_by_direction_mₑ": {"in the ab plane": 0.24, "along c": 0.98}, "electron_density_of_states_mass_mₑ": 0.43, "effective_density_of_conduction_states_at_300_K_per_cm3": 7.1e+18, "conduction_bottom_at": "Γ", "distance_to_the_next_conduction_band_eV": 0.14, "hole_mass_mₑ": 0.35, "hole_masses_by_direction_mₑ": {"in the ab plane": 0.23, "along c": 21}, "hole_density_of_states_mass_mₑ": 1.9, "effective_density_of_valence_states_at_300_K_per_cm3": 6.7e+19, "valence_top_at": "Z", "distance_to_the_next_valence_band_eV": 0.0}, "ground_state": {"method": "r²SCAN", "program": "dft", "energy_above_hull_meV_per_atom": 25, "magnetic_order": "none"}, "notes_on_the_results": {"notes": ["Two bands meet at the valence top, to within 5 meV.", "HSE06 puts the valence top at Γ, so the holes' masses may differ from these.", "The gap of these bands, 0.23 eV, is well under HSE06's with spin–orbit coupling, 0.45, so a light band's mass is probably too light.", "The remaining notes are on the crystal's structure and ground state.", "The crystal lies 25 meV per atom above another structure of this formula, a measured one (COD 4000954) in space group Pnma.", "In r²SCAN, a gap as narrow as this crystal's is often half the real one, or less."], "on_the_method": {"known_error": "These bands' gap is far from HSE06's, which our tests don't cover, and a light band's mass can then be off by a factor of two or more."}}, "run_times": {"this_property": ["r²SCAN single point with band energies, 5 runs (6 atoms, 150 k-points): from 9 s (bands at 1 k-point) to 21 s (bands at 247 k-points) on 4 vCPUs (Intel Xeon), summing to 81 s.", "r²SCAN single point with band energies, 2 runs (6 atoms, 150 k-points, bands at 320 k-points): 9 s each on 16 vCPUs (Intel Xeon).", "BoltzTraP2, band interpolation and Boltzmann transport (6 atoms, 4 bands, 703 irreducible k-points): 22 s on 4 vCPUs (Intel Xeon).", "Together these used 12 vCPU-minutes."]}}